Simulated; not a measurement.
{"formula": "HfTa2Mo3", "space_group": "P4/mmm", "property": "relaxed structure and formation energy", "method": {"name": "r²SCAN", "program": "dft", "known_error": "On alloys and other crystals with few anions or none in our tests, it missed measured formation enthalpies by 0.05 eV per atom and volumes by 1.5% on average. Its competing phases and elements may have used any of our builds. Put on one zero, their energies agreed within 0.13 meV per atom in nine of ten, but about one magnetic run in fifty ended in another state."}, "notes": ["A learned potential took the relaxation's first steps, and DFT finished it. No distortion of lower symmetry was looked for, except any that an order of spins or orbitals brings, so the crystal may be unstable against one.", "The values with spin–orbit coupling rest on a further run, with no atom moved. All the others leave it out.", "The hull is built from a list of measured and predicted phases of these elements, in the same method. Most of those were relaxed by a learned potential and then loosely by DFT, which in a few left the potential's cell as it was.", "In our tests the cohesive energies of 22 transition metals missed by 0.4 eV per atom on average, and a compound carries its elements' errors in proportion.", "The states at the Fermi level are averaged over about 0.1 eV.", "A label such as Mo1 counts that element's sites, in the structure's order.", "The formation energy is relative to hcp Hf, bcc Ta and bcc Mo.", "Our list of phases has no other structure of this formula, so none was compared."], "structure": {"cell": {"a": 3.234, "c": 9.824}, "sites": [["Hf", "1a", 0, 0, 0], ["Ta", "2g", 0, 0, 0.3354], ["Mo", "1d", 0.5, 0.5, 0.5], ["Mo", "2h", 0.5, 0.5, 0.1769]], "relaxed_in": "r²SCAN", "before_relaxation": {"source": "a calculated one from the Alexandria database", "space_group": "P4/mmm", "cell": {"a": 3.248, "c": 9.846}, "sites": [["Hf", "1a", 0, 0, 0], ["Ta", "2g", 0, 0, 0.3352], ["Mo", "1d", 0.5, 0.5, 0.5], ["Mo", "2h", 0.5, 0.5, 0.1755]]}}, "values": {"formation_energy_eV_per_atom": -0.107, "energy_above_hull_meV_per_atom": 67, "cohesive_energy_eV_per_atom": 6.63, "band_gap_eV": 0.0, "states_at_fermi_level_per_eV_per_atom": 1.06, "unenhanced_sommerfeld_coefficient_mJ_per_K2_per_mol_of_atoms": 2.49, "density_g_per_cm3": 13.38, "volume_Å3_per_atom": 17.13, "magnetic_order": "none", "formation_energy_with_spin_orbit_eV_per_atom": -0.115, "band_gap_with_spin_orbit_eV": 0.0, "states_at_fermi_level_with_spin_orbit_per_eV_per_atom": 1.06, "dimensions_of_bonding": 3, "is_polar": false, "nearest_neighbours_Å": {"Ta–Mo": 2.77, "Hf–Mo": 2.87}, "neighbours": {"Hf": "8 Mo at 2.87 Å, 4 Hf at 3.23 Å and 2 Ta at 3.29 Å", "Ta": "8 Mo (4 at 2.77 and 4 at 2.80 Å), 5 Ta at 3.23 Å and 1 Hf at 3.29 Å", "Mo1": "8 Ta at 2.80 Å and 6 Mo (2 at 3.17 and 4 at 3.23 Å)", "Mo2": "4 Ta at 2.77 Å, 4 Hf at 2.87 Å and 5 Mo (1 at 3.17 and 4 at 3.23 Å)"}, "lowest_mixture_of_other_formulas": [{"formula": "TaMo", "space_group": "Pm-3m", "share_of_atoms": 0.667, "formation_energy_eV_per_atom": -0.199, "structure_is_from": "OQMD"}, {"formula": "HfMo2", "space_group": "Fd-3m", "share_of_atoms": 0.25, "formation_energy_eV_per_atom": -0.166, "structure_is_from": "the Materials Project"}, {"formula": "Hf", "share_of_atoms": 0.083}], "energy_above_that_mixture_meV_per_atom": 67}, "notes_on_the_results": {"notes": ["No lower state came from starting with parallel or opposed spins."]}, "run_times": {"relaxation_and_ground_state": ["The learned potential PET-MAD, first guess at the structure, which DFT may not use (6 atoms): 9 s on 4 vCPUs (Intel Xeon).", "r²SCAN single point, 21 runs: from 4 s (6 atoms, 400 k-points, light settings) to 33 s (12 atoms, 192 k-points, spin-polarised, light settings) on 4 vCPUs (AMD EPYC), summing to 5.5 min.", "r²SCAN relaxation (6 atoms, 384 k-points, 5 steps): 15 s on 4 vCPUs (AMD EPYC).", "r²SCAN relaxation (6 atoms, 864 k-points, 4 steps): 10 s on 16 vCPUs (AMD EPYC).", "r²SCAN single point with band energies (6 atoms, 432 k-points, bands at 205 k-points): 20 s on 4 vCPUs (AMD EPYC).", "r²SCAN single point with density of states (6 atoms, 243 k-points, 1,944-point k-mesh for the density of states): 12 s on 4 vCPUs (AMD EPYC).", "r²SCAN+SOC single point with density of states (6 atoms, 243 k-points, 1,944-point k-mesh for the density of states): 18 s on 16 vCPUs (AMD EPYC).", "Together these used 33 vCPU-minutes."]}}